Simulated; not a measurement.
{"formula": "Sr3WO6", "space_group": "P2_1/c", "property": "point defect", "of": {"defect": "W on Sr's site", "site": ["Sr", "2a", 0, 0, 0]}, "method": {"name": "r²SCAN supercell at one k-point, searched from several starting structures in PBEsol, relaxed in VASP, given its energies by single points in our DFT code, corrected for its size, and set against HSE06's band edges", "program": "VASP 6.6.1 for the supercells' structures, with our DFT code for their energies, our DFT code for the band edges and the permittivity, and pydefect 0.10.1 for the correction", "known_error": "This sort of defect wasn't checked systematically, but donors' levels deeper than 0.1 eV were 0.4 eV from measured ones on average, and anion vacancies' 0.6 eV; formation energies were 0.5 eV off for Schottky and Frenkel pairs, nearly all in halides, and a like calculation of neutral oxygen vacancies was 0.8 eV off. All those tests but the oxygen vacancies' had VASP's energies for the supercells, and not our DFT code's. The cells weren't relaxed again in our DFT code, which would usually change the energies only slightly. A capture's relaxation and emission peak are more sensitive to that."}, "notes": ["Charges from +5 to +2 were calculated, in a supercell of 80 atoms whose images lie 11.6 Å apart. There, at one mean-value k-point, away from Γ, VASP relaxed 18 defect structures with PBEsol, and then, with r²SCAN, the best at each charge that the defect held. A relaxation stops, often at its first step in the second functional, once it is predicted to gain under 4 meV more in the first or 8 meV in the second, and that gain is counted. One that runs out of steps may have up to 50 meV left. The size correction (after Kumagai and Oba) uses a static permittivity of 18 to 25 by axis.", "The remaining notes are on the crystal's structure and ground state.", "In a wide-gap oxide of Ti, V, Nb, Ta, Mo or W, the gap in r²SCAN is typically 0 to 15% below the measured edge of absorption, by our tests."], "caution": "Some of these results are doubtful; see the notes after them.", "structure": {"cell": {"a": 5.821, "b": 6.07, "c": 10.18, "beta": 124.89}, "sites": [["Sr", "2a", 0, 0, 0], ["Sr", "4e", 0.2314, 0.0519, 0.7454], ["W", "2d", 0.5, 0, 0.5], ["O", "4e", 0.1858, 0.1731, 0.4552], ["O", "4e", 0.2697, 0.7371, 0.4355], ["O", "4e", 0.385, 0.0467, 0.2828]], "relaxed_in": "r²SCAN", "starting_structure": "a calculated one from the Materials Project"}, "values": {"host_band_gap_eV": 4.53, "stable_charges": [5, 4, 3, 2, 1], "further_charges_may_be_stable": true, "transition_levels": [{"charges": "+5/+4", "above_valence_band_eV": null, "below_conduction_band_eV": null}, {"charges": "+4/+3", "above_valence_band_eV": null, "below_conduction_band_eV": null}, {"charges": "+3/+2", "above_valence_band_eV": null, "below_conduction_band_eV": null}, {"charges": "+2/+1", "above_valence_band_eV": null, "below_conduction_band_eV": null}], "formation_energy_with_fermi_level_at_valence_band_top_eV": {"+5": null, "+4": null, "+3": null, "+2": -4.43, "+1": null}, "formation_energy_with_fermi_level_in_mid_gap_eV": null, "growth_for_these_energies": {"favours_the_defect": "most", "chemical_potentials_from_elements_at_0_K_eV": {"W": 0.0, "Sr": -2.26}, "in_equilibrium_with": ["elemental W", "solid Sr₂WO₅ from our own calculations"]}, "opposite_growth": {"chemical_potentials_from_elements_at_0_K_eV": {"W": -8.72, "Sr": -4.85}, "in_equilibrium_with": ["O₂ gas at 1000 K and 1 bar", "solid SrO from the Materials Project"], "adds_to_formation_energy_eV": 6.13}, "unpaired_electrons": {"+5": 1, "+4": 0, "+3": 1, "+2": null}}, "ground_state": {"method": "r²SCAN", "program": "our DFT code", "energy_above_hull_meV_per_atom": 6, "magnetic_order": "none"}, "notes_on_the_results": {"notes": ["Aligned by the mean electrostatic potential, HSE06's valence-band top lies 0.74 eV below r²SCAN's, and its conduction-band bottom 0.38 eV above r²SCAN's, whose gap is 3.41 eV with the supercell's settings. These values leave out spin–orbit coupling, which narrows the ground state's gap by 0.05 eV. Unless it is said below, a deep level stays put while those edges move, so its depth changes by that edge's shift.", "The formation energies and levels are from single points in our DFT code with r²SCAN, at the same k-point, on the structures that VASP relaxed: the perfect cell's and the defect's at charges of +5, +4, +3 and +2. The elements' energies are our DFT code's too, as the chemical potentials are. The structures, the spins, the orbitals that decide which states count, the band masses and the relaxation that follows a capture are VASP's. So are r²SCAN's own gap and band edges above, and the energy by which the perfect crystal traps a carrier, which therefore compares only roughly with the energies here.", "The level (+2/+1) isn't given: a further electron may well be held like the one before it, but this method can't show how deeply. It isn't known whether the defect can turn negative.", "At a charge of +4, it has 6 O at 1.84 to 2.20 Å, where Sr had 6 O at 2.42 to 2.48 Å. At a charge of +3, with one unpaired electron and 66% of the atoms' spin on one W, it has 6 O at 1.88 to 2.17 Å, where Sr had 6 O at 2.42 to 2.48 Å. At a charge of +5, with one unpaired electron and 89% of the atoms' spin on two O, it has 6 O at 1.85 to 2.15 Å, where Sr had 6 O at 2.42 to 2.48 Å. At a charge of +2, with two unpaired electrons and 70% of the atoms' spin on one W, it has 6 O at 2.02 to 2.14 Å, where Sr had 6 O at 2.42 to 2.48 Å.", "It didn't settle on every site, so a lower one may have been missed. Where W has a partly filled d or f shell, its levels are less sure, since r²SCAN misplaces such a shell. The spin isn't settled, since with no unpaired electrons the charge of +2 lies only about 0.11 eV higher than with two. At a charge of +5 the correction for the cell's size is 0.2 eV. It takes the charge as a point, and hasn't been tested here at so high a charge, so what rests on that state is less sure than usual.", "Whether a charge more negative than +1 is stable isn't known, since that turns on an energy that this method can't give.", "These numbers aren't settled, and are only for information. With the Fermi level at the valence-band top, the formation energy came out at −0.03 eV or less at a charge of +1 and 4.46 eV or less at 0. A bound isn't a run's energy, but that of the next charge with a weakly bound carrier added.", "O₂ is taken as no richer than at 1000 K and 1 bar, and all else is at 0 K. With the Fermi level near enough to the valence-band top its energy is below zero, so it would form until it had pushed the Fermi level back.", "By this method, the last hole at a charge of +5 is bound hardly more deeply, if at all, than one that traps itself in the perfect crystal, which gains 1.17 eV with its self-interaction avoided. So it may belong or pass to the host, and that charge may not be stable. Each charge's spin was chosen at a k-point that splits degenerate levels, and in PBEsol unless another came close there, so a higher one may be the true one. Only the nearest neighbours are listed, so longer bonds may be left out. In such a compound of W, HSE06's gap may be too wide as well as too narrow, and the levels' depths err with it. The edges' error also passes into the formation energies of charged states, and of those with a shallow or localised carrier.", "At one or more charges, the potentials at the distant atoms, on which the correction for the supercell's size is aligned, disagree among themselves. So that correction is unusually uncertain there, and the values that it's likeliest to spoil aren't given.", "The remaining notes are on the crystal's structure and ground state.", "The crystal lies 6 meV per atom above another structure of this formula, one from the Materials Project in space group P1."]}, "run_times": {"this_property": ["Our DFT code, r²SCAN single point (20 atoms, 36 k-points): 14 s on 4 vCPUs (AMD EPYC).", "Our DFT code, HSE06 single point with band energies (20 atoms, 24 k-points, bands at 5 k-points): 94 s on 16 vCPUs (AMD EPYC).", "Our DFT code, r²SCAN single point with band energies (20 atoms, 64 k-points, bands at 4 k-points): 21 s on 4 vCPUs (AMD EPYC).", "Our DFT code, r²SCAN DFPT Γ-point phonons, permittivity and Born charges with their ground state (20 atoms, 36 k-points, further k-points of its own for the field's response): 51 s on 16 vCPUs (AMD EPYC).", "pydefect, finite-size charge corrections, 25 runs: 2 to 3 s each on 4 vCPUs, summing to 54 s.", "Our DFT code, r²SCAN single point, 5 runs (80 atoms, 1 k-point): from 44 s (charged cell) to 80 s (spin-polarised, charged cell) on 4 vCPUs (Intel Xeon), summing to 5.3 min.", "Its runs, timed or not, include those on the perfect crystal, and any on an element, but not those behind its hull of competing phases."]}}